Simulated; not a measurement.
{"material": "amorphous Hf₅₁La₄₉ oxide", "family": "amorphous high-κ oxides", "design": {"base": "La", "second": "Hf", "second_percent": 51, "third": null, "third_percent": 0, "fourth": null, "fourth_percent": 0, "nitrogen": 0}, "nominal_atomic_percent": {"Hf": 18.51, "La": 17.79, "O": 63.7}, "method": "One cell of this glass, which learned potentials quenched from the melt and DFT then relaxed. One cell's values scatter about the glass's. Springs kept the hot anions from pairing. So fast a quench leaves more disorder than a real glass has, and the composition may really crystallise or unmix. VASP then calculated the cells in r²SCAN+rVV10 at one k-point, without spin. A cell counts as relaxed if no force is over 0.15 eV/Å. A learned potential proposes how the ions follow a strain or a field, and directions in which it slides are pinned. That can leave one cell's modulus a fifth too high. The moduli are Voigt's averages, an upper bound. Neighbours are counted within 1.32 times the cation's usual distance to its three nearest anions, and their means are over the cations. The mean bond length averages each kind of bond's median. The formation energy is from the elements' crystals and molecules, whose runs had their own cutoff and k-meshes, with no correction. The electrons' responses are plain r²SCAN's. The spectrum is of independent electrons on a finer mesh, with the empty bands raised by HSE06's shift. Tauc's line is fitted where α is 30,000 to 200,000 per cm, and no gap is given where it ends well below the cells' lowest transitions. The index is at 633 nm, from ε∞ in a finite field, with that spectrum's dispersion.", "check_against_measurements": {"summary": "Against measurements on dense films and bulk glasses of oxides and oxynitrides, this method's mean error, and its root-mean-square error in a change, were: density 1% low and 5% (45 cases); Young's modulus 18% low and 21% (29 cases); index 1% high and 3% (34 cases); dielectric constant κ 3% low and 37% (76 cases); Tauc gap 13% low and 23% (31 cases, and 1 with no value). Over amorphous materials of all sorts, they were 1% high and 2% for 50 bond lengths, and 1% high and 13% for 53 coordination numbers. No formation energy or thermal conductivity was compared.", "properties": {"density": {"bar": "met", "least_change_taken_as_resolved": "12%"}, "Young's modulus": {"bar": "missed, with an error in a change of 21% (23% among films), against a bar of 11% and 64% for predicting no change", "least_change_taken_as_resolved": "26%"}, "refractive index": {"bar": "missed, with an error in a change of 4.1% among films, against a bar of 3.5% and 19% for predicting no change", "least_change_taken_as_resolved": "7%"}, "dielectric constant κ": {"bar": "missed, with an error in a change of 37% (45% among films), against a bar of 15% and 90% for predicting no change", "least_change_taken_as_resolved": "57%"}, "Tauc gap": {"bar": "missed, with an error in a change of 23%, against a bar of 9% and 39% for predicting no change", "least_change_taken_as_resolved": "26%"}, "mean bond length": {"bar": "missed, with an error in a change of 2.7% among films, against a bar of 2% and 22% for predicting no change", "least_change_taken_as_resolved": "4%"}, "mean coordination number": {"bar": "missed, with an error in a change of 13% (15% among films), against a bar of 10% and 69% for predicting no change", "least_change_taken_as_resolved": "17%"}}}, "known_limit": "In the comparison with measurements, five of nine films with much La or Zr had a calculated κ of 1.6 to 1.8 times the measured one, though two of LaLuO₃ had a third too little. So a rise in κ that comes from adding either may not be real.", "atoms_in_the_cell": {"Hf": 19, "La": 18, "O": 65}, "density_g_per_cm3": 7.742, "youngs_modulus_gpa": 108.965, "mean_coordination": 6.486, "mean_bond_length_angstrom": 2.303, "formation_energy_ev_per_atom": -3.767, "static_dielectric_constant": 21.102, "refractive_index": 2.064, "tauc_gap_ev": 5.356, "bulk_modulus_gpa": 105.268, "shear_modulus_gpa": 41.042, "electronic_dielectric_constant": 4.138, "hse06_gap_between_levels_at_gamma_ev": 4.934, "failures": [], "structure_from_the_learned_potential": {"cubic_cell_side_angstrom": 11.443, "positions_angstrom": {"Hf": [[1.252, 2.484, 5.246], [3.9, 8.474, 5.218], [1.649, 7.995, 8.449], [1.457, 8.333, 2.742], [1.041, 2.452, 1.951], [3.098, 2.774, 9.309], [0.369, 4.155, 8.406], [4.356, 1.545, 0.51], [11.064, 1.24, 7.804], [8.751, 6.291, 8.597], [7.108, 10.887, 0.152], [6.092, 1.245, 8.475], [5.906, 5.165, 8.483], [3.201, 5.601, 6.643], [2.366, 5.216, 3.295], [6.535, 8.379, 3.214], [7.346, 1.812, 2.984], [4.439, 9.159, 1.014], [6.158, 4.661, 2.702]], "La": [[1.614, 10.392, 10.992], [3.501, 11.353, 3.472], [11.203, 6.836, 11.047], [9.648, 9.079, 2.024], [7.151, 7.103, 0.033], [10.138, 1.411, 11.162], [7.025, 3.373, 11.22], [4.892, 2.869, 5.474], [2.724, 11.418, 7.202], [10.558, 11.149, 4.718], [5.032, 8.686, 8.884], [10.012, 4.931, 2.715], [11.15, 7.068, 5.605], [6.757, 10.793, 5.708], [3.422, 5.706, 11.359], [7.415, 6.447, 5.718], [9.865, 9.573, 8.654], [8.697, 3.1, 6.006]], "O": [[9.405, 6.878, 1.386], [6.839, 1.638, 6.657], [0.261, 8.747, 9.793], [11.105, 9.004, 3.803], [3.416, 7.638, 7.181], [4.34, 10.334, 5.968], [5.069, 6.418, 9.854], [7.908, 4.813, 7.363], [8.824, 1.302, 4.286], [10.774, 3.2, 1.176], [10.543, 5.513, 9.085], [2.611, 9.833, 1.75], [2.101, 4.234, 1.531], [7.598, 5.311, 10.0], [4.311, 3.305, 10.889], [7.045, 6.388, 3.337], [0.6, 6.471, 3.444], [3.784, 4.487, 8.328], [6.25, 1.049, 10.572], [5.748, 2.521, 1.736], [4.272, 1.646, 7.88], [4.334, 4.495, 3.436], [2.607, 4.068, 5.476], [8.138, 9.342, 4.12], [3.035, 1.458, 5.216], [2.278, 9.328, 4.385], [7.398, 9.362, 1.579], [2.696, 6.875, 2.004], [5.28, 5.253, 6.463], [3.443, 8.596, 10.908], [5.061, 11.141, 1.135], [8.097, 0.838, 1.358], [9.278, 7.495, 7.032], [9.107, 7.718, 10.004], [2.934, 1.558, 1.859], [6.043, 9.283, 10.857], [0.356, 8.714, 7.106], [6.792, 7.073, 8.061], [10.369, 2.709, 9.004], [9.489, 5.307, 4.927], [6.323, 10.712, 8.078], [9.591, 0.124, 6.993], [11.388, 0.046, 9.322], [1.77, 6.594, 9.912], [3.093, 6.62, 4.815], [0.658, 1.263, 3.649], [8.021, 3.693, 2.097], [3.116, 0.973, 10.374], [11.11, 3.125, 6.484], [0.457, 0.749, 0.781], [4.765, 9.319, 3.33], [6.346, 3.219, 8.948], [1.525, 3.845, 9.964], [0.792, 3.754, 3.666], [2.672, 9.704, 8.721], [5.455, 7.563, 1.572], [5.982, 5.126, 0.791], [5.876, 0.83, 4.056], [0.67, 0.568, 6.155], [1.22, 5.817, 7.272], [1.596, 2.269, 7.89], [5.931, 8.205, 5.26], [8.846, 10.737, 10.642], [6.875, 3.486, 4.361], [0.301, 8.653, 1.102]]}}, "structure_relaxed_by_dft": {"cubic_cell_side_angstrom": 11.413, "positions_angstrom": {"Hf": [[1.248, 2.477, 5.234], [3.902, 8.468, 5.201], [1.629, 7.963, 8.412], [1.459, 8.338, 2.732], [1.037, 2.442, 1.942], [3.089, 2.765, 9.286], [0.377, 4.148, 8.382], [4.35, 1.546, 0.504], [11.022, 1.238, 7.798], [8.73, 6.265, 8.578], [7.081, 10.857, 0.15], [6.083, 1.227, 8.455], [5.883, 5.143, 8.461], [3.196, 5.596, 6.618], [2.351, 5.207, 3.287], [6.527, 8.348, 3.209], [7.323, 1.806, 2.977], [4.429, 9.133, 1.016], [6.131, 4.643, 2.693]], "La": [[1.604, 10.357, 10.958], [3.511, 11.341, 3.458], [11.175, 6.812, 11.024], [9.627, 9.095, 1.982], [7.138, 7.082, 0.032], [10.103, 1.411, 11.142], [7.013, 3.358, 11.196], [4.884, 2.859, 5.484], [2.693, 11.366, 7.188], [10.536, 11.098, 4.72], [5.023, 8.665, 8.845], [9.975, 4.922, 2.691], [11.126, 7.048, 5.576], [6.796, 10.77, 5.692], [3.419, 5.7, 11.337], [7.4, 6.42, 5.706], [9.809, 9.551, 8.628], [8.684, 3.08, 5.995]], "O": [[9.379, 6.873, 1.365], [6.833, 1.638, 6.644], [0.243, 8.701, 9.744], [11.078, 8.985, 3.773], [3.422, 7.615, 7.166], [4.351, 10.292, 5.997], [5.062, 6.406, 9.829], [7.883, 4.78, 7.348], [8.787, 1.266, 4.276], [10.751, 3.209, 1.154], [10.507, 5.481, 9.079], [2.6, 9.831, 1.743], [2.101, 4.232, 1.52], [7.574, 5.283, 9.966], [4.315, 3.3, 10.854], [7.045, 6.367, 3.314], [0.584, 6.46, 3.41], [3.779, 4.465, 8.296], [6.223, 1.045, 10.545], [5.719, 2.53, 1.754], [4.259, 1.618, 7.855], [4.314, 4.493, 3.442], [2.582, 4.062, 5.472], [8.134, 9.344, 4.112], [3.024, 1.459, 5.202], [2.274, 9.332, 4.381], [7.368, 9.35, 1.58], [2.697, 6.876, 2.008], [5.267, 5.235, 6.428], [3.418, 8.561, 10.888], [5.058, 11.122, 1.149], [8.067, 0.857, 1.331], [9.255, 7.471, 7.01], [9.065, 7.694, 9.973], [2.922, 1.568, 1.849], [6.014, 9.255, 10.838], [0.366, 8.724, 7.054], [6.769, 7.049, 8.035], [10.318, 2.7, 8.994], [9.473, 5.28, 4.91], [6.38, 10.664, 8.078], [9.54, 0.134, 6.978], [11.359, 0.034, 9.299], [1.763, 6.561, 9.877], [3.051, 6.623, 4.805], [0.648, 1.251, 3.638], [8.001, 3.677, 2.084], [3.103, 0.967, 10.354], [11.082, 3.119, 6.477], [0.443, 0.737, 0.796], [4.743, 9.274, 3.317], [6.332, 3.195, 8.906], [1.527, 3.838, 9.949], [0.794, 3.745, 3.644], [2.669, 9.665, 8.698], [5.439, 7.532, 1.578], [5.956, 5.11, 0.787], [5.855, 0.817, 4.041], [0.659, 0.572, 6.152], [1.212, 5.819, 7.264], [1.575, 2.264, 7.883], [5.932, 8.188, 5.236], [8.835, 10.683, 10.641], [6.865, 3.475, 4.344], [0.312, 8.65, 1.08]]}}, "run_times": ["melt and quench on the learned potential PET-MAD-S 1.6 (with VASP's single points, to correct its pressure), 4 runs (102 atoms): 7,450 to 8,497 s each on 4 vCPUs (AMD EPYC).", "r²SCAN+rVV10 relaxation in VASP, 6 runs (99 to 102 atoms): 528 to 1,577 s each on 16 vCPUs (AMD EPYC, Intel Xeon).", "r²SCAN response to a field in VASP, 4 runs (99 to 102 atoms): 2,200 to 4,049 s each on 16 vCPUs (AMD EPYC, Intel Xeon).", "r²SCAN+rVV10 force constants in VASP, 4 runs (99 to 102 atoms): 1,281 to 1,768 s each on 16 vCPUs (AMD EPYC).", "r²SCAN+rVV10 elastic constants in VASP, 6 runs (99 to 102 atoms): 1,437 to 4,310 s each on 16 vCPUs (AMD EPYC).", "HSE06 levels in VASP, 4 runs (99 to 102 atoms): 475 to 805 s each on 16 vCPUs (AMD EPYC, Intel Xeon).", "r²SCAN optical spectrum in VASP, 4 runs (99 to 102 atoms): 879 to 1,718 s each on 16 vCPUs (AMD EPYC, Intel Xeon).", "melt and quench on the learned potential PET-MAD-S 1.6, 2 runs (99 atoms): 11,687 to 11,914 s each on 4 vCPUs (AMD EPYC)."]}